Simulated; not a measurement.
{"formula": "C12H2AgBr2N4", "space_group": "P-1", "property": "band gap", "method": {"name": "HSE06, without phonons or spin–orbit coupling, but for the values that name the coupling", "program": "dft", "known_error": "In our tests on 80 compounds of Cu or Ag, HSE06 missed the measured gap by 0.35 eV on average, and was usually too narrow."}, "notes": ["HSE06's band edges were sought on its k-mesh, at points where the ground state's bands lie at or near their edges, and where its own levels pointed to a narrower gap. So a place that symmetry doesn't fix is usually taken from those bands, and is only rough.", "Coordinates of k are in the reciprocal axes of the conventional cell."], "values": {"band_gap_eV": 0.55, "gap_type": "indirect", "valence_top_at": "near k = (0.46, 0.15, 0.25)", "conduction_bottom_at": "near k = (0.53, 0.33, −0.19)", "least_direct_gap_eV": 0.66, "least_direct_gap_at": "zone-boundary point k = (0.5, 0, 0)", "band_gap_with_spin_orbit_eV": 0.55}, "structure": {"cell": {"a": 7.185, "b": 7.713, "c": 11.509, "alpha": 84.25, "beta": 74.06, "gamma": 65.34}, "sites": [["Ag", "2i", 0.2249, 0.0094, 0.0152], ["C", "2i", 0.139, 0.6895, 0.7882], ["C", "2i", 0.1743, 0.5142, 0.7413], ["C", "2i", 0.18, 0.3743, 0.8301], ["C", "2i", 0.2118, 0.4925, 0.614], ["C", "2i", 0.2217, 0.6475, 0.5388], ["C", "2i", 0.2438, 0.3275, 0.5529], ["C", "2i", 0.2575, 0.6408, 0.4159], ["C", "2i", 0.275, 0.3224, 0.4301], ["C", "2i", 0.2804, 0.4785, 0.3552], ["C", "2i", 0.2941, 0.6041, 0.1426], ["C", "2i", 0.3071, 0.4598, 0.2285], ["C", "2i", 0.3496, 0.2833, 0.1798], ["N", "2i", 0.1062, 0.8354, 0.8283], ["N", "2i", 0.1806, 0.2723, 0.9114], ["N", "2i", 0.2812, 0.7154, 0.066], ["N", "2i", 0.3897, 0.1367, 0.1375], ["H", "2i", 0.2039, 0.7757, 0.5799], ["H", "2i", 0.295, 0.1935, 0.3889], ["Br", "2i", 0.2393, 0.1072, 0.6388], ["Br", "2i", 0.2859, 0.8535, 0.3298]], "relaxed_in": "r²SCAN+rVV10", "starting_structure": "a measured one from the Crystallography Open Database"}, "ground_state": {"method": "r²SCAN+rVV10", "program": "dft", "energy_above_hull_meV_per_atom": 478, "band_gap_eV": 0.32, "magnetic_order": "none"}, "notes_on_the_results": {"notes": ["Spin–orbit coupling doesn't change the gap in r²SCAN on this structure, and so is taken not to change HSE06's."]}, "run_times": {"this_property": ["HSE06 single point with band energies (42 atoms, 24 k-points, bands at 6 k-points): 63 s on 32 vCPUs (AMD EPYC).", "HSE06 single point (42 atoms, 24 k-points): 4.5 min on 32 vCPUs (AMD EPYC).", "r²SCAN single point, 2 runs (42 atoms): 16 s (24 k-points) and 22 s (80 k-points) on 16 vCPUs (AMD EPYC).", "r²SCAN single point with band energies, 3 runs (42 atoms, 48 k-points): from 14 s (bands at 15 k-points) to 34 s (bands at 146 k-points) on 16 vCPUs (AMD EPYC), summing to 66 s.", "r²SCAN+SOC single point with band energies (42 atoms, 32 k-points, with a search for the band edges over many further k-points): 51 s on 16 vCPUs (AMD EPYC).", "Together these used 3.7 vCPU-hours.", "Of these, the runs added for a study of the band edges with spin–orbit coupling (methods run: r²SCAN, r²SCAN+SOC) used 41 vCPU-minutes.", "A calculation may also rest on runs that weren't added for it."]}}